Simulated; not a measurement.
{"material": "amorphous La₀.₈Hf₀.₂O₀.₉₇N₀.₄₂ on 4H-SiC", "family": "amorphous insulators on GaN and silicon carbide", "design": {"channel": "4H-SiC", "host": "La", "guest": "Hf", "share": 0.2, "nitrogen": 0.3}, "what": "one periodic stack of amorphous La₀.₈Hf₀.₂O₀.₉₇N₀.₄₂ and 4H-SiC(0001), with two interfaces", "formula": "Hf7La28C120H24N18O41Si120", "method": "Quenched from the melt with the learned potential PET-MAD, and partly relaxed in r²SCAN with the channel's inner planes held. The barriers use this stack's line-up, HSE06 edges for the channel, and dielectric-dependent PBE0 edges for the vibrating glass. The channel is two mirrored halves, whose backs are capped with hydrogen and face each other across a gap.", "check_against_measurements": {"summary": "Barriers for holes were compared with 18 photoemission values from three groups, mostly of simple oxides on GaN. A change of insulator within one group's values was 0.63 eV off, against 1.03 eV for predicting no change, but among the metal oxides alone it was hardly better than predicting no change. Barriers for electrons failed the same check (1.6 eV off, no better than no change), and oxynitrides, the interface's own dipole and the other properties are unchecked.", "properties": {"barrier for holes": {"bar": "missed, with an error in a change of 0.63 eV, where 0.5 was allowed and predicting no change gives 1.03", "least_change_taken_as_resolved": "0.65 eV"}}, "failed": {"barrier for electrons": "an error in a change of 1.63 eV, against a bar of 0.50 and 1.60 for predicting no change"}}, "known_limit": "Against 12 measured cases on GaN and SiC, ten of this method's conduction edges were within about 0.8 eV, as often high as low. MgO's was about 3 eV too low, and that of an oxide of Al and Ti 1.5 eV too high. So a change in the barrier for electrons between insulators was no better than predicting none.", "caveats": ["By our own rule, a cell is partly crystallised if its cations' strongest Bragg peak is over half a perfect crystal's. Glassy ones have 0.15 to 0.4 of it, and some lie between.", "The hybrid's gaps of these glasses can miss those of real films by about 2 eV either way. Silica's is 9.9 eV against a measured 8.9 (Afanas'ev and Stesmans, 2000), and MgO's barriers on GaN are 2.3 eV for holes and 0.1 for electrons, against a measured 1.2 and 2.8 (Supardan and colleagues, 2019)."], "quench_ps": 13.8, "partly_crystallised": false, "strongest_bragg_peak_of_the_cations": 0.398, "barriers_ev": {"electrons": -0.284, "holes": 0.518}, "r2scan_gap_at_one_k_point_ev": 1.36, "largest_force_left_ev_angstrom": 0.085, "structure_from_learned_potential": {"lattice_angstrom": [[9.228, 5.328, 0.0], [-9.228, 5.328, 0.0], [0.0, 0.0, 45.849]], "sites_fractional": [["Si", 0.9993, 0.4978, 0.5995], ["Si", 0.1644, 0.8325, 0.598], ["Si", 0.9992, 0.0009, 0.5934], ["Si", 0.1615, 0.3335, 0.5983], ["Si", 0.3344, 0.6706, 0.6001], ["Si", 0.329, 0.1619, 0.5983], ["Si", 0.4919, 0.4951, 0.598], ["Si", 0.6671, 0.8275, 0.5987], ["Si", 0.4987, 0.0014, 0.5976], ["Si", 0.6675, 0.3356, 0.5979], ["Si", 0.8341, 0.6674, 0.5986], ["Si", 0.8261, 0.1604, 0.5983], ["C", 0.1655, 0.6656, 0.5849], ["C", 0.3309, 0.9978, 0.5839], ["C", 0.1668, 0.1682, 0.5835], ["C", 0.3297, 0.5015, 0.5845], ["C", 0.5023, 0.8347, 0.585], ["C", 0.4972, 0.3306, 0.5844], ["C", 0.6638, 0.6612, 0.5845], ["C", 0.8299, 0.9968, 0.5837], ["C", 0.6647, 0.1674, 0.5839], ["C", 0.8344, 0.5011, 0.5848], ["C", 0.9986, 0.8325, 0.5833], ["C", 0.9935, 0.3295, 0.5844], ["Si", 0.1666, 0.6661, 0.5435], ["Si", 0.333, 0.9996, 0.5429], ["Si", 0.1671, 0.1672, 0.5424], ["Si", 0.3326, 0.5008, 0.5433], ["Si", 0.5002, 0.8332, 0.5435], ["Si", 0.4995, 0.3328, 0.5431], ["Si", 0.6658, 0.6654, 0.5432], ["Si", 0.8326, 0.9995, 0.5425], ["Si", 0.6664, 0.1671, 0.5429], ["Si", 0.8337, 0.5002, 0.5433], ["Si", 0.9998, 0.833, 0.5423], ["Si", 0.9987, 0.333, 0.5433], ["C", 0.1667, 0.5, 0.5292], ["C", 0.3333, 0.8333, 0.5292], ["C", 0.1667, 1.0, 0.5292], ["C", 0.3333, 0.3333, 0.5292], ["C", 0.5, 0.6667, 0.5292], ["C", 0.5, 0.1667, 0.5292], ["C", 0.6667, 0.5, 0.5292], ["C", 0.8333, 0.8333, 0.5292], ["C", 0.6667, 1.0, 0.5292], ["C", 0.8333, 0.3333, 0.5292], ["C", 0.0, 0.6667, 0.5292], ["C", 0.0, 0.1667, 0.5292], ["Si", 0.1667, 0.5, 0.4879], ["Si", 0.3333, 0.8333, 0.4879], ["Si", 0.1667, 1.0, 0.4879], ["Si", 0.3333, 0.3333, 0.4879], ["Si", 0.5, 0.6667, 0.4879], ["Si", 0.5, 0.1667, 0.4879], ["Si", 0.6667, 0.5, 0.4879], ["Si", 0.8333, 0.8333, 0.4879], ["Si", 0.6667, 1.0, 0.4879], ["Si", 0.8333, 0.3333, 0.4879], ["Si", 0.0, 0.6667, 0.4879], ["Si", 0.0, 0.1667, 0.4879], ["C", 0.1667, 0.6667, 0.4741], ["C", 0.3333, 0.0, 0.4741], ["C", 0.1667, 0.1667, 0.4741], ["C", 0.3333, 0.5, 0.4741], ["C", 0.5, 0.8333, 0.4741], ["C", 0.5, 0.3333, 0.4741], ["C", 0.6667, 0.6667, 0.4741], ["C", 0.8333, 0.0, 0.4741], ["C", 0.6667, 0.1667, 0.4741], ["C", 0.8333, 0.5, 0.4741], ["C", 0.0, 0.8333, 0.4741], ["C", 0.0, 0.3333, 0.4741], ["Si", 0.1667, 0.6667, 0.4329], ["Si", 0.3333, 0.0, 0.4329], ["Si", 0.1667, 0.1667, 0.4329], ["Si", 0.3333, 0.5, 0.4329], ["Si", 0.5, 0.8333, 0.4329], ["Si", 0.5, 0.3333, 0.4329], ["Si", 0.6667, 0.6667, 0.4329], ["Si", 0.8333, 0.0, 0.4329], ["Si", 0.6667, 0.1667, 0.4329], ["Si", 0.8333, 0.5, 0.4329], ["Si", 0.0, 0.8333, 0.4329], ["Si", 0.0, 0.3333, 0.4329], ["C", 1.0, 0.5, 0.4193], ["C", 0.1667, 0.8333, 0.4193], ["C", 0.0, 0.0, 0.4193], ["C", 0.1667, 0.3333, 0.4193], ["C", 0.3333, 0.6667, 0.4193], ["C", 0.3333, 0.1667, 0.4193], ["C", 0.5, 0.5, 0.4193], ["C", 0.6667, 0.8333, 0.4193], ["C", 0.5, 1.0, 0.4193], ["C", 0.6667, 0.3333, 0.4193], ["C", 0.8333, 0.6667, 0.4193], ["C", 0.8333, 0.1667, 0.4193], ["Si", 1.0, 0.5, 0.378], ["Si", 0.1667, 0.8333, 0.378], ["Si", 0.0, 0.0, 0.378], ["Si", 0.1667, 0.3333, 0.378], ["Si", 0.3333, 0.6667, 0.378], ["Si", 0.3333, 0.1667, 0.378], ["Si", 0.5, 0.5, 0.378], ["Si", 0.6667, 0.8333, 0.378], ["Si", 0.5, 1.0, 0.378], ["Si", 0.6667, 0.3333, 0.378], ["Si", 0.8333, 0.6667, 0.378], ["Si", 0.8333, 0.1667, 0.378], ["C", 0.1667, 0.6667, 0.3643], ["C", 0.3333, 0.0, 0.3643], ["C", 0.1667, 0.1667, 0.3643], ["C", 0.3333, 0.5, 0.3643], ["C", 0.5, 0.8333, 0.3643], ["C", 0.5, 0.3333, 0.3643], ["C", 0.6667, 0.6667, 0.3643], ["C", 0.8333, 0.0, 0.3643], ["C", 0.6667, 0.1667, 0.3643], ["C", 0.8333, 0.5, 0.3643], ["C", 0.0, 0.8333, 0.3643], ["C", 0.0, 0.3333, 0.3643], ["H", 0.1667, 0.6667, 0.341], ["H", 0.3333, 0.0, 0.341], ["H", 0.1667, 0.1667, 0.341], ["H", 0.3333, 0.5, 0.341], ["H", 0.5, 0.8333, 0.341], ["H", 0.5, 0.3333, 0.341], ["H", 0.6667, 0.6667, 0.341], ["H", 0.8333, 0.0, 0.341], ["H", 0.6667, 0.1667, 0.341], ["H", 0.8333, 0.5, 0.341], ["H", 0.0, 0.8333, 0.341], ["H", 0.0, 0.3333, 0.341], ["Si", 0.9952, 0.498, 0.9963], ["Si", 0.1687, 0.8397, 0.0002], ["Si", 0.0025, 0.0035, 0.0013], ["Si", 0.1662, 0.335, 0.9991], ["Si", 0.3319, 0.6649, 0.9992], ["Si", 0.336, 0.1709, 0.9973], ["Si", 0.5087, 0.5037, 0.9999], ["Si", 0.6656, 0.8346, 0.0006], ["Si", 0.5004, 0.9973, 0.9993], ["Si", 0.6626, 0.326, 0.0003], ["Si", 0.8356, 0.6806, 0.0013], ["Si", 0.8323, 0.1634, 0.9995], ["C", 0.1648, 0.6667, 0.0116], ["C", 0.337, 0.0042, 0.0128], ["C", 0.1699, 0.1706, 0.0132], ["C", 0.336, 0.5009, 0.0124], ["C", 0.4971, 0.8312, 0.0136], ["C", 0.5002, 0.3333, 0.0135], ["C", 0.6667, 0.6708, 0.0149], ["C", 0.8333, 0.9991, 0.0141], ["C", 0.6662, 0.1627, 0.0138], ["C", 0.8305, 0.5027, 0.0116], ["C", 0.0047, 0.8386, 0.015], ["C", 0.9986, 0.3342, 0.0127], ["Si", 0.1661, 0.6662, 0.054], ["Si", 0.3343, 0.0013, 0.0544], ["Si", 0.1677, 0.1677, 0.0546], ["Si", 0.3338, 0.5002, 0.0544], ["Si", 0.4991, 0.8328, 0.0549], ["Si", 0.4996, 0.333, 0.0547], ["Si", 0.6664, 0.6672, 0.0555], ["Si", 0.8334, 1.0, 0.0551], ["Si", 0.6664, 0.1658, 0.0549], ["Si", 0.833, 0.5004, 0.054], ["Si", 0.001, 0.8342, 0.0556], ["Si", 0.9997, 0.3337, 0.0542], ["C", 0.1667, 0.5, 0.0685], ["C", 0.3333, 0.8333, 0.0685], ["C", 0.1667, 1.0, 0.0685], ["C", 0.3333, 0.3333, 0.0685], ["C", 0.5, 0.6667, 0.0685], ["C", 0.5, 0.1667, 0.0685], ["C", 0.6667, 0.5, 0.0685], ["C", 0.8333, 0.8333, 0.0685], ["C", 0.6667, 1.0, 0.0685], ["C", 0.8333, 0.3333, 0.0685], ["C", 0.0, 0.6667, 0.0685], ["C", 0.0, 0.1667, 0.0685], ["Si", 0.1667, 0.5, 0.1098], ["Si", 0.3333, 0.8333, 0.1098], ["Si", 0.1667, 1.0, 0.1098], ["Si", 0.3333, 0.3333, 0.1098], ["Si", 0.5, 0.6667, 0.1098], ["Si", 0.5, 0.1667, 0.1098], ["Si", 0.6667, 0.5, 0.1098], ["Si", 0.8333, 0.8333, 0.1098], ["Si", 0.6667, 1.0, 0.1098], ["Si", 0.8333, 0.3333, 0.1098], ["Si", 0.0, 0.6667, 0.1098], ["Si", 0.0, 0.1667, 0.1098], ["C", 0.1667, 0.6667, 0.1236], ["C", 0.3333, 0.0, 0.1236], ["C", 0.1667, 0.1667, 0.1236], ["C", 0.3333, 0.5, 0.1236], ["C", 0.5, 0.8333, 0.1236], ["C", 0.5, 0.3333, 0.1236], ["C", 0.6667, 0.6667, 0.1236], ["C", 0.8333, 0.0, 0.1236], ["C", 0.6667, 0.1667, 0.1236], ["C", 0.8333, 0.5, 0.1236], ["C", 0.0, 0.8333, 0.1236], ["C", 0.0, 0.3333, 0.1236], ["Si", 0.1667, 0.6667, 0.1648], ["Si", 0.3333, 0.0, 0.1648], ["Si", 0.1667, 0.1667, 0.1648], ["Si", 0.3333, 0.5, 0.1648], ["Si", 0.5, 0.8333, 0.1648], ["Si", 0.5, 0.3333, 0.1648], ["Si", 0.6667, 0.6667, 0.1648], ["Si", 0.8333, 0.0, 0.1648], ["Si", 0.6667, 0.1667, 0.1648], ["Si", 0.8333, 0.5, 0.1648], ["Si", 0.0, 0.8333, 0.1648], ["Si", 0.0, 0.3333, 0.1648], ["C", 1.0, 0.5, 0.1784], ["C", 0.1667, 0.8333, 0.1784], ["C", 0.0, 0.0, 0.1784], ["C", 0.1667, 0.3333, 0.1784], ["C", 0.3333, 0.6667, 0.1784], ["C", 0.3333, 0.1667, 0.1784], ["C", 0.5, 0.5, 0.1784], ["C", 0.6667, 0.8333, 0.1784], ["C", 0.5, 1.0, 0.1784], ["C", 0.6667, 0.3333, 0.1784], ["C", 0.8333, 0.6667, 0.1784], ["C", 0.8333, 0.1667, 0.1784], ["Si", 1.0, 0.5, 0.2197], ["Si", 0.1667, 0.8333, 0.2197], ["Si", 0.0, 0.0, 0.2197], ["Si", 0.1667, 0.3333, 0.2197], ["Si", 0.3333, 0.6667, 0.2197], ["Si", 0.3333, 0.1667, 0.2197], ["Si", 0.5, 0.5, 0.2197], ["Si", 0.6667, 0.8333, 0.2197], ["Si", 0.5, 1.0, 0.2197], ["Si", 0.6667, 0.3333, 0.2197], ["Si", 0.8333, 0.6667, 0.2197], ["Si", 0.8333, 0.1667, 0.2197], ["C", 0.1667, 0.6667, 0.2334], ["C", 0.3333, 0.0, 0.2334], ["C", 0.1667, 0.1667, 0.2334], ["C", 0.3333, 0.5, 0.2334], ["C", 0.5, 0.8333, 0.2334], ["C", 0.5, 0.3333, 0.2334], ["C", 0.6667, 0.6667, 0.2334], ["C", 0.8333, 0.0, 0.2334], ["C", 0.6667, 0.1667, 0.2334], ["C", 0.8333, 0.5, 0.2334], ["C", 0.0, 0.8333, 0.2334], ["C", 0.0, 0.3333, 0.2334], ["H", 0.1667, 0.6667, 0.2568], ["H", 0.3333, 0.0, 0.2568], ["H", 0.1667, 0.1667, 0.2568], ["H", 0.3333, 0.5, 0.2568], ["H", 0.5, 0.8333, 0.2568], ["H", 0.5, 0.3333, 0.2568], ["H", 0.6667, 0.6667, 0.2568], ["H", 0.8333, 0.0, 0.2568], ["H", 0.6667, 0.1667, 0.2568], ["H", 0.8333, 0.5, 0.2568], ["H", 0.0, 0.8333, 0.2568], ["H", 0.0, 0.3333, 0.2568], ["La", 0.6565, 0.3627, 0.7326], ["N", 0.3227, 0.1535, 0.636], ["O", 0.1875, 0.5176, 0.8162], ["O", 0.5004, 0.0173, 0.6334], ["O", 0.2451, 0.1977, 0.7536], ["O", 0.6508, 0.3025, 0.9648], ["La", 0.3583, 0.3853, 0.9317], ["La", 0.3484, 0.4019, 0.7923], ["N", 0.1314, 0.8559, 0.6997], ["O", 0.3953, 0.823, 0.8378], ["O", 0.0034, 0.8103, 0.9158], ["O", 0.669, 0.3386, 0.634], ["O", 0.7848, 0.0228, 0.705], ["O", 0.003, 0.4934, 0.6352], ["N", 0.9487, 0.9052, 0.7547], ["La", 0.3104, 0.063, 0.7219], ["N", 0.1537, 0.3234, 0.6347], ["O", 0.3338, 0.6649, 0.9617], ["Hf", 0.1621, 0.017, 0.9373], ["La", 0.5681, 0.5531, 0.8699], ["La", 0.1659, 0.6771, 0.668], ["O", 0.5112, 0.0765, 0.6934], ["O", 0.2868, 0.0637, 0.8992], ["Hf", 0.4902, 0.8124, 0.9366], ["O", 0.8048, 0.1344, 0.6334], ["La", 0.7703, 0.5155, 0.9411], ["N", 0.5556, 0.3516, 0.782], ["O", 0.7467, 0.1424, 0.8998], ["N", 0.8264, 0.314, 0.7615], ["N", 0.1368, 0.1727, 0.6893], ["La", 0.2448, 0.5862, 0.8638], ["La", 0.2909, 0.7324, 0.7864], ["La", 0.1441, 0.9959, 0.7904], ["O", 0.8391, 0.781, 0.6952], ["O", 0.8363, 0.7167, 0.9667], ["La", 0.8309, 0.8871, 0.9274], ["Hf", 0.0069, 0.4792, 0.74], ["O", 0.8352, 0.8838, 0.8714], ["O", 0.8471, 0.6825, 0.6339], ["La", 0.0085, 0.1386, 0.733], ["O", 0.1384, 0.1982, 0.8142], ["La", 0.9701, 0.2891, 0.9302], ["La", 0.5209, 0.1447, 0.9247], ["La", 0.9639, 0.7496, 0.8664], ["O", 0.7198, 0.6062, 0.7434], ["La", 0.0238, 0.9276, 0.662], ["La", 0.1648, 0.1558, 0.8663], ["La", 0.6822, 0.8026, 0.7349], ["La", 0.9817, 0.3034, 0.8022], ["N", 0.0199, 0.542, 0.8857], ["Hf", 0.9579, 0.743, 0.7288], ["O", 0.5402, 0.578, 0.8196], ["O", 0.1534, 0.8355, 0.6333], ["N", 0.6133, 0.3973, 0.9013], ["N", 0.1632, 0.9299, 0.8406], ["La", 0.6619, 0.5876, 0.6681], ["O", 0.1678, 0.3411, 0.9632], ["La", 0.7323, 0.5796, 0.7954], ["N", 0.0639, 0.6723, 0.7607], ["O", 0.583, 0.7367, 0.9078], ["N", 0.9843, 0.4915, 0.9589], ["O", 0.776, 0.5457, 0.8434], ["N", 0.3092, 0.4088, 0.8789], ["O", 0.5342, 0.5111, 0.9645], ["Hf", 0.345, 0.9564, 0.8632], ["O", 0.7819, 0.1651, 0.8309], ["O", 0.6788, 0.8195, 0.634], ["O", 0.0072, 0.0067, 0.9656], ["O", 0.3597, 0.9859, 0.7725], ["O", 0.476, 0.482, 0.6336], ["O", 0.5001, 0.9805, 0.963], ["O", 0.1349, 0.3924, 0.7591], ["O", 0.6568, 0.8376, 0.9647], ["O", 0.3423, 0.6916, 0.6354], ["La", 0.7607, 0.3434, 0.8678], ["La", 0.571, 0.1551, 0.7998], ["N", 0.1277, 0.4814, 0.7018], ["N", 0.3934, 0.8583, 0.9024], ["La", 0.6008, 0.919, 0.6683], ["Hf", 0.5084, 0.1894, 0.6585], ["Hf", 0.2975, 0.2988, 0.6596], ["O", 0.0718, 0.1247, 0.9141], ["O", 0.1693, 0.8591, 0.9644], ["O", 0.5237, 0.6867, 0.6957], ["N", 0.3352, 0.1719, 0.9593], ["La", 0.3247, 0.4828, 0.721], ["N", 0.4812, 0.3315, 0.6873], ["O", 0.8257, 0.1477, 0.9641], ["N", 0.5191, 0.1356, 0.8514], ["La", 0.9739, 0.289, 0.667], ["La", 0.1396, 0.6854, 0.9292], ["La", 0.6636, 0.9664, 0.8633], ["O", 0.8808, 0.5239, 0.7113], ["O", 0.4289, 0.6493, 0.7599]]}, "structure_after_r2scan": {"lattice_angstrom": [[9.228, 5.328, 0.0], [-9.228, 5.328, 0.0], [0.0, 0.0, 45.849]], "sites_fractional": [["Si", 0.0, 0.4976, 0.5996], ["Si", 0.1673, 0.8332, 0.5981], ["Si", 0.0001, 0.0012, 0.5889], ["Si", 0.1615, 0.332, 0.5988], ["Si", 0.3356, 0.6706, 0.6002], ["Si", 0.3327, 0.162, 0.5985], ["Si", 0.4927, 0.4955, 0.5981], ["Si", 0.6678, 0.8267, 0.5985], ["Si", 0.5002, 0.0016, 0.5978], ["Si", 0.6693, 0.3369, 0.5977], ["Si", 0.8346, 0.6671, 0.5982], ["Si", 0.8278, 0.1628, 0.5984], ["C", 0.1663, 0.6659, 0.5851], ["C", 0.3326, 0.9978, 0.5839], ["C", 0.1687, 0.1677, 0.5837], ["C", 0.3296, 0.5005, 0.5848], ["C", 0.5036, 0.8349, 0.5852], ["C", 0.4984, 0.3313, 0.5844], ["C", 0.6645, 0.6612, 0.5844], ["C", 0.8309, 0.9977, 0.5838], ["C", 0.6659, 0.168, 0.584], ["C", 0.8359, 0.5018, 0.5846], ["C", 0.0003, 0.8336, 0.5835], ["C", 0.9953, 0.3299, 0.5846], ["Si", 0.167, 0.6662, 0.5437], ["Si", 0.3337, 0.9996, 0.543], ["Si", 0.1681, 0.1677, 0.542], ["Si", 0.3323, 0.5008, 0.5436], ["Si", 0.5002, 0.833, 0.5436], ["Si", 0.4999, 0.3327, 0.5432], ["Si", 0.6654, 0.6647, 0.5432], ["Si", 0.8319, 0.9997, 0.542], ["Si", 0.6667, 0.1675, 0.543], ["Si", 0.8336, 0.4999, 0.5433], ["Si", 0.0001, 0.8325, 0.5419], ["Si", 0.999, 0.3334, 0.5434], ["C", 0.1667, 0.5, 0.5292], ["C", 0.3333, 0.8333, 0.5292], ["C", 0.1667, 1.0, 0.5292], ["C", 0.3333, 0.3333, 0.5292], ["C", 0.5, 0.6667, 0.5292], ["C", 0.5, 0.1667, 0.5292], ["C", 0.6667, 0.5, 0.5292], ["C", 0.8333, 0.8333, 0.5292], ["C", 0.6667, 1.0, 0.5292], ["C", 0.8333, 0.3333, 0.5292], ["C", 0.0, 0.6667, 0.5292], ["C", 0.0, 0.1667, 0.5292], ["Si", 0.1667, 0.5, 0.4879], ["Si", 0.3333, 0.8333, 0.4879], ["Si", 0.1667, 1.0, 0.4879], ["Si", 0.3333, 0.3333, 0.4879], ["Si", 0.5, 0.6667, 0.4879], ["Si", 0.5, 0.1667, 0.4879], ["Si", 0.6667, 0.5, 0.4879], ["Si", 0.8333, 0.8333, 0.4879], ["Si", 0.6667, 1.0, 0.4879], ["Si", 0.8333, 0.3333, 0.4879], ["Si", 0.0, 0.6667, 0.4879], ["Si", 0.0, 0.1667, 0.4879], ["C", 0.1667, 0.6667, 0.4741], ["C", 0.3333, 0.0, 0.4741], ["C", 0.1667, 0.1667, 0.4741], ["C", 0.3333, 0.5, 0.4741], ["C", 0.5, 0.8333, 0.4741], ["C", 0.5, 0.3333, 0.4741], ["C", 0.6667, 0.6667, 0.4741], ["C", 0.8333, 0.0, 0.4741], ["C", 0.6667, 0.1667, 0.4741], ["C", 0.8333, 0.5, 0.4741], ["C", 0.0, 0.8333, 0.4741], ["C", 0.0, 0.3333, 0.4741], ["Si", 0.1667, 0.6667, 0.4329], ["Si", 0.3333, 0.0, 0.4329], ["Si", 0.1667, 0.1667, 0.4329], ["Si", 0.3333, 0.5, 0.4329], ["Si", 0.5, 0.8333, 0.4329], ["Si", 0.5, 0.3333, 0.4329], ["Si", 0.6667, 0.6667, 0.4329], ["Si", 0.8333, 0.0, 0.4329], ["Si", 0.6667, 0.1667, 0.4329], ["Si", 0.8333, 0.5, 0.4329], ["Si", 0.0, 0.8333, 0.4329], ["Si", 0.0, 0.3333, 0.4329], ["C", 1.0, 0.5, 0.4193], ["C", 0.1667, 0.8333, 0.4193], ["C", 0.0, 0.0, 0.4193], ["C", 0.1667, 0.3333, 0.4193], ["C", 0.3333, 0.6667, 0.4193], ["C", 0.3333, 0.1667, 0.4193], ["C", 0.5, 0.5, 0.4193], ["C", 0.6667, 0.8333, 0.4193], ["C", 0.5, 1.0, 0.4193], ["C", 0.6667, 0.3333, 0.4193], ["C", 0.8333, 0.6667, 0.4193], ["C", 0.8333, 0.1667, 0.4193], ["Si", 1.0, 0.5, 0.378], ["Si", 0.1667, 0.8333, 0.378], ["Si", 0.0, 0.0, 0.378], ["Si", 0.1667, 0.3333, 0.378], ["Si", 0.3333, 0.6667, 0.378], ["Si", 0.3333, 0.1667, 0.378], ["Si", 0.5, 0.5, 0.378], ["Si", 0.6667, 0.8333, 0.378], ["Si", 0.5, 1.0, 0.378], ["Si", 0.6667, 0.3333, 0.378], ["Si", 0.8333, 0.6667, 0.378], ["Si", 0.8333, 0.1667, 0.378], ["C", 0.1667, 0.6667, 0.3643], ["C", 0.3333, 0.0, 0.3643], ["C", 0.1667, 0.1667, 0.3643], ["C", 0.3333, 0.5, 0.3643], ["C", 0.5, 0.8333, 0.3643], ["C", 0.5, 0.3333, 0.3643], ["C", 0.6667, 0.6667, 0.3643], ["C", 0.8333, 0.0, 0.3643], ["C", 0.6667, 0.1667, 0.3643], ["C", 0.8333, 0.5, 0.3643], ["C", 0.0, 0.8333, 0.3643], ["C", 0.0, 0.3333, 0.3643], ["H", 0.1667, 0.6667, 0.341], ["H", 0.3333, 0.0, 0.341], ["H", 0.1667, 0.1667, 0.341], ["H", 0.3333, 0.5, 0.341], ["H", 0.5, 0.8333, 0.341], ["H", 0.5, 0.3333, 0.341], ["H", 0.6667, 0.6667, 0.341], ["H", 0.8333, 0.0, 0.341], ["H", 0.6667, 0.1667, 0.341], ["H", 0.8333, 0.5, 0.341], ["H", 0.0, 0.8333, 0.341], ["H", 0.0, 0.3333, 0.341], ["Si", 0.9968, 0.4968, 0.9966], ["Si", 0.1685, 0.839, 0.0003], ["Si", 0.001, 0.0019, 0.0012], ["Si", 0.166, 0.3332, 0.9993], ["Si", 0.3322, 0.6641, 0.9996], ["Si", 0.3351, 0.1697, 0.9976], ["Si", 0.5094, 0.5032, 0.0007], ["Si", 0.6666, 0.8349, 0.0011], ["Si", 0.5003, 0.9974, 0.9999], ["Si", 0.6616, 0.3252, 0.0006], ["Si", 0.835, 0.6786, 0.0014], ["Si", 0.832, 0.1633, 0.0], ["C", 0.1654, 0.6666, 0.0117], ["C", 0.3365, 0.0033, 0.013], ["C", 0.1686, 0.1688, 0.0133], ["C", 0.3358, 0.4998, 0.0125], ["C", 0.4975, 0.8308, 0.0137], ["C", 0.4997, 0.3323, 0.0139], ["C", 0.6675, 0.6709, 0.0152], ["C", 0.8336, 0.9993, 0.0143], ["C", 0.6661, 0.1629, 0.0141], ["C", 0.8308, 0.5014, 0.0115], ["C", 0.004, 0.8375, 0.0149], ["C", 0.9994, 0.3334, 0.0129], ["Si", 0.1662, 0.6663, 0.0541], ["Si", 0.3342, 0.0012, 0.0544], ["Si", 0.1674, 0.1672, 0.0545], ["Si", 0.3337, 0.4999, 0.0544], ["Si", 0.4991, 0.8326, 0.055], ["Si", 0.4993, 0.3325, 0.0548], ["Si", 0.6666, 0.6674, 0.0556], ["Si", 0.8335, 0.9999, 0.0551], ["Si", 0.6664, 0.1657, 0.055], ["Si", 0.833, 0.5002, 0.054], ["Si", 0.0009, 0.8342, 0.0554], ["Si", 0.9998, 0.3334, 0.0543], ["C", 0.1667, 0.5, 0.0685], ["C", 0.3333, 0.8333, 0.0685], ["C", 0.1667, 1.0, 0.0685], ["C", 0.3333, 0.3333, 0.0685], ["C", 0.5, 0.6667, 0.0685], ["C", 0.5, 0.1667, 0.0685], ["C", 0.6667, 0.5, 0.0685], ["C", 0.8333, 0.8333, 0.0685], ["C", 0.6667, 1.0, 0.0685], ["C", 0.8333, 0.3333, 0.0685], ["C", 0.0, 0.6667, 0.0685], ["C", 0.0, 0.1667, 0.0685], ["Si", 0.1667, 0.5, 0.1098], ["Si", 0.3333, 0.8333, 0.1098], ["Si", 0.1667, 1.0, 0.1098], ["Si", 0.3333, 0.3333, 0.1098], ["Si", 0.5, 0.6667, 0.1098], ["Si", 0.5, 0.1667, 0.1098], ["Si", 0.6667, 0.5, 0.1098], ["Si", 0.8333, 0.8333, 0.1098], ["Si", 0.6667, 1.0, 0.1098], ["Si", 0.8333, 0.3333, 0.1098], ["Si", 0.0, 0.6667, 0.1098], ["Si", 0.0, 0.1667, 0.1098], ["C", 0.1667, 0.6667, 0.1236], ["C", 0.3333, 0.0, 0.1236], ["C", 0.1667, 0.1667, 0.1236], ["C", 0.3333, 0.5, 0.1236], ["C", 0.5, 0.8333, 0.1236], ["C", 0.5, 0.3333, 0.1236], ["C", 0.6667, 0.6667, 0.1236], ["C", 0.8333, 0.0, 0.1236], ["C", 0.6667, 0.1667, 0.1236], ["C", 0.8333, 0.5, 0.1236], ["C", 0.0, 0.8333, 0.1236], ["C", 0.0, 0.3333, 0.1236], ["Si", 0.1667, 0.6667, 0.1648], ["Si", 0.3333, 0.0, 0.1648], ["Si", 0.1667, 0.1667, 0.1648], ["Si", 0.3333, 0.5, 0.1648], ["Si", 0.5, 0.8333, 0.1648], ["Si", 0.5, 0.3333, 0.1648], ["Si", 0.6667, 0.6667, 0.1648], ["Si", 0.8333, 0.0, 0.1648], ["Si", 0.6667, 0.1667, 0.1648], ["Si", 0.8333, 0.5, 0.1648], ["Si", 0.0, 0.8333, 0.1648], ["Si", 0.0, 0.3333, 0.1648], ["C", 1.0, 0.5, 0.1784], ["C", 0.1667, 0.8333, 0.1784], ["C", 0.0, 0.0, 0.1784], ["C", 0.1667, 0.3333, 0.1784], ["C", 0.3333, 0.6667, 0.1784], ["C", 0.3333, 0.1667, 0.1784], ["C", 0.5, 0.5, 0.1784], ["C", 0.6667, 0.8333, 0.1784], ["C", 0.5, 1.0, 0.1784], ["C", 0.6667, 0.3333, 0.1784], ["C", 0.8333, 0.6667, 0.1784], ["C", 0.8333, 0.1667, 0.1784], ["Si", 1.0, 0.5, 0.2197], ["Si", 0.1667, 0.8333, 0.2197], ["Si", 0.0, 0.0, 0.2197], ["Si", 0.1667, 0.3333, 0.2197], ["Si", 0.3333, 0.6667, 0.2197], ["Si", 0.3333, 0.1667, 0.2197], ["Si", 0.5, 0.5, 0.2197], ["Si", 0.6667, 0.8333, 0.2197], ["Si", 0.5, 1.0, 0.2197], ["Si", 0.6667, 0.3333, 0.2197], ["Si", 0.8333, 0.6667, 0.2197], ["Si", 0.8333, 0.1667, 0.2197], ["C", 0.1667, 0.6667, 0.2334], ["C", 0.3333, 0.0, 0.2334], ["C", 0.1667, 0.1667, 0.2334], ["C", 0.3333, 0.5, 0.2334], ["C", 0.5, 0.8333, 0.2334], ["C", 0.5, 0.3333, 0.2334], ["C", 0.6667, 0.6667, 0.2334], ["C", 0.8333, 0.0, 0.2334], ["C", 0.6667, 0.1667, 0.2334], ["C", 0.8333, 0.5, 0.2334], ["C", 0.0, 0.8333, 0.2334], ["C", 0.0, 0.3333, 0.2334], ["H", 0.1667, 0.6667, 0.2568], ["H", 0.3333, 0.0, 0.2568], ["H", 0.1667, 0.1667, 0.2568], ["H", 0.3333, 0.5, 0.2568], ["H", 0.5, 0.8333, 0.2568], ["H", 0.5, 0.3333, 0.2568], ["H", 0.6667, 0.6667, 0.2568], ["H", 0.8333, 0.0, 0.2568], ["H", 0.6667, 0.1667, 0.2568], ["H", 0.8333, 0.5, 0.2568], ["H", 0.0, 0.8333, 0.2568], ["H", 0.0, 0.3333, 0.2568], ["La", 0.6759, 0.3611, 0.7318], ["N", 0.3293, 0.1563, 0.6364], ["O", 0.1894, 0.5159, 0.8173], ["O", 0.5026, 0.0183, 0.6336], ["O", 0.2495, 0.1914, 0.7557], ["O", 0.6481, 0.301, 0.965], ["La", 0.3662, 0.3955, 0.9332], ["La", 0.3482, 0.3907, 0.7924], ["N", 0.1441, 0.862, 0.6994], ["O", 0.4097, 0.8263, 0.8382], ["O", 0.0001, 0.8002, 0.9156], ["O", 0.6731, 0.3436, 0.6339], ["O", 0.8096, 0.0311, 0.7013], ["O", 0.0032, 0.4899, 0.6353], ["N", 0.9585, 0.9048, 0.7541], ["La", 0.3205, 0.0747, 0.7207], ["N", 0.1506, 0.3095, 0.6351], ["O", 0.3339, 0.6629, 0.9622], ["Hf", 0.1603, 0.0151, 0.9376], ["La", 0.5766, 0.5503, 0.8704], ["La", 0.1675, 0.6743, 0.6675], ["O", 0.5348, 0.0921, 0.6939], ["O", 0.2888, 0.0589, 0.9001], ["Hf", 0.4918, 0.8117, 0.9379], ["O", 0.8082, 0.1373, 0.6336], ["La", 0.7801, 0.5118, 0.9414], ["N", 0.5656, 0.3504, 0.7805], ["O", 0.7456, 0.13, 0.8995], ["N", 0.8526, 0.3088, 0.7589], ["N", 0.1573, 0.1742, 0.6913], ["La", 0.2551, 0.5852, 0.864], ["La", 0.3051, 0.7269, 0.7855], ["La", 0.1488, 0.9841, 0.7904], ["O", 0.8509, 0.778, 0.6949], ["O", 0.8364, 0.7111, 0.9665], ["La", 0.8241, 0.869, 0.9275], ["Hf", 0.0286, 0.4825, 0.739], ["O", 0.7956, 0.8292, 0.8713], ["O", 0.8535, 0.6863, 0.6332], ["La", 0.0251, 0.1464, 0.7332], ["O", 0.1407, 0.1929, 0.8149], ["La", 0.9694, 0.2794, 0.9306], ["La", 0.5193, 0.1425, 0.9251], ["La", 0.9635, 0.7357, 0.8659], ["O", 0.7342, 0.6035, 0.7417], ["La", 0.0339, 0.9319, 0.6632], ["La", 0.18, 0.1591, 0.8667], ["La", 0.7029, 0.8091, 0.7334], ["La", 0.9859, 0.3017, 0.802], ["N", 0.026, 0.5356, 0.8863], ["Hf", 0.9707, 0.7413, 0.7286], ["O", 0.5362, 0.5671, 0.8207], ["O", 0.1557, 0.837, 0.6333], ["N", 0.6287, 0.3971, 0.901], ["N", 0.1649, 0.9227, 0.8417], ["La", 0.6714, 0.5891, 0.6671], ["O", 0.1683, 0.3374, 0.9633], ["La", 0.7271, 0.581, 0.7947], ["N", 0.0814, 0.6741, 0.7597], ["O", 0.5672, 0.7112, 0.9111], ["N", 0.9895, 0.489, 0.9592], ["O", 0.7849, 0.5336, 0.8405], ["N", 0.3138, 0.4072, 0.8804], ["O", 0.5383, 0.5117, 0.9655], ["Hf", 0.3482, 0.9533, 0.8633], ["O", 0.7828, 0.1562, 0.8305], ["O", 0.6854, 0.8223, 0.6337], ["O", 0.0035, 0.003, 0.9654], ["O", 0.367, 0.981, 0.7743], ["O", 0.4774, 0.4838, 0.6337], ["O", 0.4995, 0.9802, 0.9637], ["O", 0.1645, 0.4138, 0.7601], ["O", 0.66, 0.8394, 0.9652], ["O", 0.344, 0.6907, 0.6354], ["La", 0.7648, 0.3357, 0.8674], ["La", 0.5716, 0.1511, 0.8006], ["N", 0.148, 0.4815, 0.7012], ["N", 0.4018, 0.8615, 0.9029], ["La", 0.6116, 0.9245, 0.6677], ["Hf", 0.5178, 0.1928, 0.6583], ["Hf", 0.3061, 0.3026, 0.6596], ["O", 0.0587, 0.1064, 0.912], ["O", 0.1692, 0.8588, 0.9644], ["O", 0.5402, 0.6947, 0.6949], ["N", 0.3319, 0.1711, 0.9595], ["La", 0.3504, 0.4936, 0.7206], ["N", 0.4897, 0.3349, 0.6873], ["O", 0.8245, 0.1482, 0.9647], ["N", 0.5146, 0.1381, 0.8512], ["La", 0.9774, 0.2854, 0.6677], ["La", 0.1411, 0.6833, 0.9296], ["La", 0.6597, 0.9535, 0.8633], ["O", 0.9025, 0.5264, 0.7101], ["O", 0.461, 0.6647, 0.7592]]}, "definitions": "The barrier for holes is the channel's valence edge less the insulator's, and that for electrons is the insulator's conduction edge less the channel's. By our own rule, the glass's valence edge passes over one filled level for every 20 anions, which in oxides usually puts it 0.2 to 0.7 eV under the highest, and with nitrogen can put it further. Its conduction edge passes over up to as many empty levels that are spread over fewer than ten atoms.", "run_times": ["r²SCAN and HSE06 on the channel's crystal (8 atoms): 8 s on 16 vCPUs (Intel Xeon).", "melt, quench and vibrations of the glass with PET-MAD, 6 runs (96 atoms): 1,266 to 2,135 s each on 4 vCPUs (AMD EPYC).", "r²SCAN relaxation of the glass in the DFT code, 6 runs (96 atoms): 408 to 1,377 s each on 16 vCPUs (Intel Xeon).", "levels of the glass in the DFT code, once with HSE06 and twice with dielectric-dependent PBE0, 6 runs (96 atoms): 496 to 1,705 s each on 16 vCPUs (Intel Xeon).", "melt and quench of the insulator on the channel with PET-MAD, 10 runs (262 atoms): 794 to 2,759 s each on 16 vCPUs (AMD EPYC, Intel Xeon).", "r²SCAN relaxation of the stack in the DFT code, 10 runs (358 atoms): 247 to 1,007 s each on 16 vCPUs (Intel Xeon)."]}